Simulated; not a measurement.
{"formula": "V5Si2P", "space_group": "I4/mcm", "property": "Bader charges", "method": {"name": "r²SCAN, with Bader's analysis of the density", "program": "our DFT code", "known_error": "In our tests on over 100 crystals, our DFT code's and VASP's mean charges of an element differed by 0.01 e in the median, and by about 0.3 e at most, in perchlorates, where our DFT code's match a calculation with all the electrons."}, "notes": ["A Bader charge is not an oxidation state: in a salt it's usually smaller, and in an alloy it also counts how the atoms share the space.", "Our own script averages the atoms' charges, and gives any maximum of the density on a bond between two like atoms of a non-metal or metalloid to those atoms.", "Electrons between the atoms, as in an electride, count as an atom's unless the density has a maximum there."], "structure": {"cell": {"a": 6.105, "c": 10.947}, "sites": [["V", "4c", 0, 0, 0], ["V", "16l", 0.166, 0.666, 0.1529], ["Si", "8h", 0.3668, 0.8668, 0], ["P", "4a", 0, 0, 0.25]], "relaxed_in": "r²SCAN", "starting_structure": "a calculated one from the Alexandria database"}, "values": {"mean_charges_e": {"V": 0.8, "Si": -1.18, "P": -1.64}, "mean_basin_volumes_Å3": {"V": 10.7, "Si": 15.4, "P": 18.0}}, "ground_state": {"method": "r²SCAN", "program": "our DFT code", "energy_above_hull_meV_per_atom": 62, "magnetic_order": "none"}, "run_times": {"this_property": ["Our DFT code, r²SCAN single point with Bader charges (16 atoms, 432 k-points): 86 s on 4 vCPUs (Intel Xeon)."]}}